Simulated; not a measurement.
{"formula": "Ta2Nb2C3", "space_group": "C2/m", "property": "orbital make-up of the electronic states", "method": {"name": "r²SCAN, with Löwdin's projections of the states", "program": "our DFT code", "known_error": "In our tests on 61 crystals, our DFT code and VASP agreed within 0.05 eV on a centre and 1 point on a share nine times in ten, but another choice of orbitals often changes a share by 10 to 60% of itself, and typically moves a centre by 0.1 eV, or by 0.3 for an early metal's d and 0.7 for a metal's p."}, "notes": ["Our DFT code projects the states on free atoms' orbitals, made orthogonal by Löwdin's method, and our own script averages over energy, so counts and shares are approximate.", "A shell's centre is the mean energy of the middle 80% of its filled states, over all its element's atoms, and its marks are the means around their 10% and 90% points. Its count includes its share of the bonds, so a formally empty shell has one too.", "Energies are from the Fermi level, and states are counted down to −17 eV. A shell may have gaps between its marks, so its centre is a mean and needn't be a level. Weight in a distant band can pull a mark far out, and the centre too.", "Densities of states are of both spins, and are converged to about 5%, except beside narrow peaks and in dips. Those at the Fermi level are averaged over about 0.1 eV, so beside a steep edge they take in its tail.", "The rest of the states lies in shells that aren't named, such as most elements' outer s, or in no orbital, as between the atoms. Most metals' empty p shells aren't projected on, so their neighbours' counts and shares take in part of that weight.", "These states are calculated without spin–orbit coupling, which would split Ta 5d."], "structure": {"cell": {"a": 10.385, "b": 3.136, "c": 5.44, "beta": 100.01}, "sites": [["Ta", "4i", 0.3739, 0, 0.1174], ["Nb", "4i", 0.1302, 0, 0.372], ["C", "2a", 0, 0, 0], ["C", "4i", 0.2521, 0, 0.7546]], "relaxed_in": "r²SCAN", "starting_structure": "a calculated one from the Alexandria database"}, "values": {"filled_shells": {"Ta 5d": {"electrons_per_atom": 3.8, "centre_eV": null, "lower_mark_eV": null, "upper_mark_eV": -1.1}, "Nb 4d": {"electrons_per_atom": 4.1, "centre_eV": -3.45, "lower_mark_eV": null, "upper_mark_eV": -0.6}, "C 2p": {"electrons_per_atom": 3.3, "centre_eV": -4.88, "lower_mark_eV": -6.8, "upper_mark_eV": -2.8}}, "states_at_the_fermi_level_per_eV_per_atom": 0.36, "mean_states_per_eV_per_atom_in_ranges_from_the_fermi_level": {"−1.5 to 0 eV": 0.33, "−0.3 to 0 eV": 0.33, "0 to 0.3 eV": 0.36, "0 to 1.5 eV": 0.43}, "shares_at_the_fermi_level_percent": {"Nb 4d": 54, "Ta 5d": 31, "C 2p": 11, "the rest": 4}, "states_at_the_fermi_level_per_eV_per_atom_of_its_element": {"Ta 5d": 0.39, "Nb 4d": 0.68, "C 2p": 0.091}}, "ground_state": {"method": "r²SCAN", "program": "our DFT code", "energy_above_hull_meV_per_atom": 8, "magnetic_order": "none"}, "notes_on_the_results": {"notes": ["Part of Ta 5d lies far down, among the s bands, which pull its lower mark down to −10.1 eV, and can pull its centre too, which comes out at −4.33 eV, so neither is given as a value.", "Part of Nb 4d lies far down, among the s bands, which pull its lower mark down to −8.6 eV, so that isn't given as a value.", "Within 1.5 eV of the Fermi level the density of states, per eV and atom and averaged over about 0.1 eV, is highest (0.69) at +1.45 eV. Within 1.5 eV of the Fermi level it is lowest (0.27) at −0.80 eV."]}, "run_times": {"this_property": ["Our DFT code, r²SCAN single point with density of states (7 atoms, 1,008 k-points, 5,808-point k-mesh for the density of states): 24 s on 16 vCPUs (AMD EPYC)."]}}